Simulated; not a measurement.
{"series": "Loss of X from Nb(NtBu)X3 as a radical, in the gas", "what_changes": "the ligand X", "about": "These values are gathered from the members' own records, and the series may have further members that aren't given here. A pair of members is compared in the methods that have both. The methods disagree on it if two put it in opposite orders, each by more than any stated margin, and it's otherwise too close to tell if one is within that margin. Signs are counted likewise. A percentage is null where the mean size is within the margin. Agreement between methods doesn't show that they're right.", "quantities": [{"quantity": "the reaction's enthalpy at 298 K, in kJ/mol", "methods_and_checks": ["Single points, in Gaussian bases, on PBE0-D3(BJ) structures, with shared vibrational and spin–orbit terms. CCSD(T) is in a triple-zeta basis, with MP2's correction to quadruple zeta. A member may never have been made. The check that follows covers only the members that are marked as within it. On 30 measured transition metals' bond enthalpies (nearly all to F, Cl or methyl, and none of them to Zr or Hf), ωB97M-V is off by a mean of 18 kJ/mol (4.8%), and passes the marks that were set beforehand."], "members": [{"member": "Nb(NtBu)H3 (X = H)", "ωB97M-V": 298.3, "PBE0-D3(BJ)": 287.4, "r²SCAN-D4": 293.1, "ωB97M(2)": 301.5, "CCSD(T)": 303.4}, {"member": "Nb(NtBu)Me3 (X = Me)", "ωB97M-V": 305.1, "PBE0-D3(BJ)": 299.2, "r²SCAN-D4": 287.8, "ωB97M(2)": 308.6, "CCSD(T)": 304.8}, {"member": "Nb(NtBu)Et3 (X = Et)", "ωB97M-V": 269.4, "PBE0-D3(BJ)": 264.4, "r²SCAN-D4": 251.0, "ωB97M(2)": 274.1, "CCSD(T)": 272.8}, {"member": "Nb(NtBu)F3 (X = F)", "ωB97M-V": 596.7, "PBE0-D3(BJ)": 589.1, "r²SCAN-D4": 606.1, "ωB97M(2)": 596.9, "CCSD(T)": 593.5}, {"member": "Nb(NtBu)Cl3 (X = Cl)", "ωB97M-V": 439.8, "PBE0-D3(BJ)": 444.9, "r²SCAN-D4": 454.8, "ωB97M(2)": 446.3, "CCSD(T)": 438.0}, {"member": "Nb(NtBu)Br3 (X = Br)", "ωB97M-V": 362.8, "PBE0-D3(BJ)": 379.6, "r²SCAN-D4": 389.1, "ωB97M(2)": 384.3, "CCSD(T)": 378.9}, {"member": "Nb(NtBu)I3 (X = I)", "note": "ωB97M-V's reaction energy is 25 kJ/mol below CCSD(T)'s 342 (both electronic), so the main value is unsure.", "ωB97M-V": 283.4, "PBE0-D3(BJ)": 306.5, "r²SCAN-D4": 309.3, "ωB97M(2)": 314.6, "CCSD(T)": 308.8}, {"member": "Nb(NtBu)(NH2)3 (X = NH2, amido)", "ωB97M-V": 391.8, "PBE0-D3(BJ)": 385.1, "r²SCAN-D4": 380.2, "ωB97M(2)": 396.1, "CCSD(T)": 389.8}, {"member": "Nb(NtBu)(NMe2)3 (X = NMe2, dimethylamido)", "ωB97M-V": 347.4, "PBE0-D3(BJ)": 338.8, "r²SCAN-D4": 328.3, "ωB97M(2)": 357.0, "CCSD(T)": 354.3}, {"member": "Nb(NtBu)(NEtMe)3 (X = NEtMe, ethylmethylamido)", "ωB97M-V": 347.4, "PBE0-D3(BJ)": 339.6, "r²SCAN-D4": 327.2, "ωB97M(2)": 357.2}, {"member": "Nb(NtBu)(NEt2)3 (X = NEt2, diethylamido)", "ωB97M-V": 344.3, "PBE0-D3(BJ)": 336.4, "r²SCAN-D4": 322.4, "ωB97M(2)": 353.9}, {"member": "Nb(NtBu)(OH)3 (X = OH, hydroxo)", "ωB97M-V": 488.8, "PBE0-D3(BJ)": 482.8, "r²SCAN-D4": 489.7, "ωB97M(2)": 493.0, "CCSD(T)": 489.5}, {"member": "Nb(NtBu)(OMe)3 (X = OMe, methoxo)", "ωB97M-V": 434.6, "PBE0-D3(BJ)": 425.7, "r²SCAN-D4": 427.2, "ωB97M(2)": 443.5, "CCSD(T)": 445.5}, {"member": "Nb(NtBu)(OEt)3 (X = OEt, ethoxo)", "ωB97M-V": 435.8, "PBE0-D3(BJ)": 426.8, "r²SCAN-D4": 427.5, "ωB97M(2)": 445.7, "CCSD(T)": 448.5}, {"member": "Nb(NtBu)(OiPr)3 (X = OiPr, isopropoxo)", "ωB97M-V": 451.0, "PBE0-D3(BJ)": 440.9, "r²SCAN-D4": 439.7, "ωB97M(2)": 457.6}, {"member": "Nb(NtBu)(OtBu)3 (X = OtBu, tert-butoxo)", "ωB97M-V": 455.2, "PBE0-D3(BJ)": 444.3, "r²SCAN-D4": 442.9, "ωB97M(2)": 462.0}], "agreement": {"margin": 4.0, "all methods": {"on_each_member's_sign": {"agree": 16, "disagree": 0}, "on_each_pair's_order": {"agree": 107, "disagree": 8, "too_close_to_tell": 5}}, "PBE0-D3(BJ) against ωB97M-V": {"on_each_member's_sign": {"agree": 16, "disagree": 0}, "on_each_pair's_order": {"agree": 110, "disagree": 2, "too_close_to_tell": 8}, "mean_difference": -3.77, "mean_absolute_difference_as_percent_of_the_mean_size": 2.4, "mean_absolute_difference_in_changes_between_members_as_percent_of_their_mean_size": 9.2}, "r²SCAN-D4 against ωB97M-V": {"on_each_member's_sign": {"agree": 16, "disagree": 0}, "on_each_pair's_order": {"agree": 108, "disagree": 6, "too_close_to_tell": 6}, "mean_difference": -4.72, "mean_absolute_difference_as_percent_of_the_mean_size": 3.7, "mean_absolute_difference_in_changes_between_members_as_percent_of_their_mean_size": 17.7}, "ωB97M(2) against ωB97M-V": {"on_each_member's_sign": {"agree": 16, "disagree": 0}, "on_each_pair's_order": {"agree": 112, "disagree": 2, "too_close_to_tell": 6}, "mean_difference": 8.78, "mean_absolute_difference_as_percent_of_the_mean_size": 2.2, "mean_absolute_difference_in_changes_between_members_as_percent_of_their_mean_size": 7.4}, "CCSD(T) against ωB97M-V": {"on_each_member's_sign": {"agree": 12, "disagree": 0}, "on_each_pair's_order": {"agree": 60, "disagree": 2, "too_close_to_tell": 4}, "mean_difference": 6.16, "mean_absolute_difference_as_percent_of_the_mean_size": 1.9, "mean_absolute_difference_in_changes_between_members_as_percent_of_their_mean_size": 8.9}}}, {"quantity": "the length of the bond that breaks, in Å", "methods_and_checks": ["Relaxed in PBE0-D3(BJ), in the DFT code. On 33 measured gas-phase bond lengths, PBE0-D3(BJ) is off by a mean of 0.009 Å (0.5%), and passes the marks that were set beforehand."], "members": [{"member": "Nb(NtBu)H3 (X = H)", "PBE0-D3(BJ)": 1.78}, {"member": "Nb(NtBu)Me3 (X = Me)", "PBE0-D3(BJ)": 2.161}, {"member": "Nb(NtBu)Et3 (X = Et)", "PBE0-D3(BJ)": 2.167}, {"member": "Nb(NtBu)F3 (X = F)", "PBE0-D3(BJ)": 1.874}, {"member": "Nb(NtBu)Cl3 (X = Cl)", "PBE0-D3(BJ)": 2.295}, {"member": "Nb(NtBu)Br3 (X = Br)", "PBE0-D3(BJ)": 2.441}, {"member": "Nb(NtBu)I3 (X = I)", "PBE0-D3(BJ)": 2.65}, {"member": "Nb(NtBu)(NH2)3 (X = NH2, amido)", "PBE0-D3(BJ)": 1.997}, {"member": "Nb(NtBu)(NMe2)3 (X = NMe2, dimethylamido)", "PBE0-D3(BJ)": 2.001}, {"member": "Nb(NtBu)(NEtMe)3 (X = NEtMe, ethylmethylamido)", "PBE0-D3(BJ)": 2.0}, {"member": "Nb(NtBu)(NEt2)3 (X = NEt2, diethylamido)", "PBE0-D3(BJ)": 2.01}, {"member": "Nb(NtBu)(OH)3 (X = OH, hydroxo)", "PBE0-D3(BJ)": 1.913}, {"member": "Nb(NtBu)(OMe)3 (X = OMe, methoxo)", "PBE0-D3(BJ)": 1.898}, {"member": "Nb(NtBu)(OEt)3 (X = OEt, ethoxo)", "PBE0-D3(BJ)": 1.902}, {"member": "Nb(NtBu)(OiPr)3 (X = OiPr, isopropoxo)", "PBE0-D3(BJ)": 1.897}, {"member": "Nb(NtBu)(OtBu)3 (X = OtBu, tert-butoxo)", "PBE0-D3(BJ)": 1.895}]}]}